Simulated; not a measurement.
{"formula": "Pd14CuTe", "space_group": "Amm2", "property": "electric field gradients and quadrupole couplings", "method": {"name": "r²SCAN", "program": "our DFT code", "known_error": "In our tests on 74 crystals, none a known magnet or with a U, 83 quadrupole couplings lay typically 10% from the measured ones, but small ones can be far off, and in four salts with nearly degenerate d orbitals Fe's Mössbauer splittings were mostly 1.6 to 3 times too large."}, "notes": ["The gradients are for atoms at rest. Vzz is the tensor's principal value of largest size. A coupling is the size of eQVzz/h, for the isotope's tabulated quadrupole moment Q (Stone, IAEA, INDC(NDS)-0833, 2021). A site's number counts its element's sites in the structure's order.", "Spin–orbit coupling is left out, which can move the gradients at and beside Te. In our tests it moved some heavy elements' by next to nothing, and Bi's in Bi₂Se₃ by over half.", "The gradients are those of the magnetic state, whose order, uneven filling of the orbitals or slight distortion can give a site a gradient or an asymmetry that the structure's symmetry forbids. Where it makes a site's atoms differ, the largest is given. An NQR line leaves out the hyperfine field of that order, which would split it."], "caution": "Some of these results are doubtful; see the notes after them.", "values": {"sites": {"Pd1": {"Vzz_1e21_V_per_m2": -1.44, "asymmetry": 0.75, "isotope": "105Pd", "quadrupole_coupling_size_MHz": 22.9, "highest_NQR_line_MHz": 6.31}, "Pd2": {"Vzz_1e21_V_per_m2": -1.11, "asymmetry": 0.12, "isotope": "105Pd", "quadrupole_coupling_size_MHz": 17.6, "highest_NQR_line_MHz": 5.28}, "Pd3": {"Vzz_1e21_V_per_m2": 1.22, "asymmetry": 0.88, "isotope": "105Pd", "quadrupole_coupling_size_MHz": 19.4, "highest_NQR_line_MHz": 5.23}, "Pd4": {"Vzz_1e21_V_per_m2": 0.59, "asymmetry": 0.38, "isotope": "105Pd", "quadrupole_coupling_size_MHz": 9.35, "highest_NQR_line_MHz": 2.73}, "Pd5": {"Vzz_1e21_V_per_m2": 0.99, "asymmetry": 0.57, "isotope": "105Pd", "quadrupole_coupling_size_MHz": 15.8, "highest_NQR_line_MHz": 4.5}, "Pd6": {"Vzz_1e21_V_per_m2": 7.32, "asymmetry": 0.05, "isotope": "105Pd", "quadrupole_coupling_size_MHz": 117, "highest_NQR_line_MHz": 35.0}, "Pd7": {"Vzz_1e21_V_per_m2": 4.42, "asymmetry": 0.18, "isotope": "105Pd", "quadrupole_coupling_size_MHz": 70.6, "highest_NQR_line_MHz": 21.0}, "Cu": {"Vzz_1e21_V_per_m2": 4.08, "asymmetry": 0.1, "Vzz_axis": "along b (towards a neighbouring Te)", "isotope": "63Cu", "quadrupole_coupling_size_MHz": 21.7, "highest_NQR_line_MHz": 10.9}, "Te": {"Vzz_1e21_V_per_m2": -3.23, "asymmetry": 0.72}}}, "structure": {"cell": {"a": 9.067, "b": 5.647, "c": 9.466}, "sites": [["Pd", "2a", 0, 0, 0], ["Pd", "2a", 0, 0, 0.4971], ["Pd", "4c", 0.2435, 0, 0.6733], ["Pd", "4c", 0.2497, 0, 0.1773], ["Pd", "4d", 0, 0.2493, 0.25], ["Pd", "4e", 0.5, 0.2476, 0.6128], ["Pd", "8f", 0.2565, 0.2487, 0.4248], ["Cu", "2b", 0.5, 0, 0.3564], ["Te", "2b", 0.5, 0, 0.8598]], "relaxed_in": "r²SCAN", "starting_structure": "a calculated one from the Alexandria database"}, "ground_state": {"method": "r²SCAN", "program": "our DFT code", "energy_above_hull_meV_per_atom": 35, "magnetic_order": "ferromagnetic", "kind_of_order_is_decided_in_this_method": false}, "notes_on_the_results": {"notes": ["By Löwdin's projections, Cu's d orbitals hold 9.80 electrons, and dxy + dx²−y² − (dxz + dyz)/2 − dz² is +0.03, with z along the axis of Vzz. These counts move charge from anions to cations, so they compare only between sites with like neighbours, and to about 0.03 electron. A positive imbalance makes Vzz more positive, but uneven p orbitals, which aren't counted, often outweigh it.", "The gradient at Pd1, Pd2, Pd3, Pd4, Pd5, Pd6 and Pd7 is what is left of large parts that cancel. In our repeats of gradients over 0.3 × 10²¹ V/m² that passed our other checks, our DFT code's and VASP's sizes differed by over a quarter at 3 of 36 sites of Pd and 12 of 55 of Pt.", "At Pd1, Pd2, Pd3, Pd4, Pd5, Pd6, Pd7 and Te, a coarser mesh of k-points may change the gradient by up to a quarter, or by 0.04 × 10²¹ V/m² where it is small.", "Where the asymmetry is near 1, Vzz's sign and axis say little.", "The remaining notes are on the crystal's structure and ground state.", "The magnetic order is undecided, since the lowest states are too close to rank with confidence. DFT often gives a metal weak moments that the real one lacks, so this one's may not be real."]}, "run_times": {"this_property": ["Our DFT code, r²SCAN single point with electric field gradients, 2 runs (16 atoms, spin-polarised): 94 s (360 k-points) and 3.9 min (864 k-points) on 16 vCPUs (Intel Xeon).", "Our DFT code, r²SCAN single point (16 atoms, 960 k-points, spin-polarised): 7.3 min on 16 vCPUs (Intel Xeon).", "Together these used 3.4 vCPU-hours."]}}